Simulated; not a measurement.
{"formula": "LiVO2(TeO3)", "space_group": "P2_12_12_1", "property": "point defect", "of": {"defect": "Co on Li's site"}, "method": {"name": "r²SCAN supercell at one k-point, searched from several starting structures in PBEsol, corrected for its size, and set against HSE06's band edges", "program": "VASP 6.6.1, with our DFT code for the band edges and the permittivity, and pydefect 0.10.1 for the correction", "known_error": "Twenty-nine levels of Ti to Cu, nearly all in tetrahedral semiconductors, were 0.2 eV from measured ones on average, but both in gaps of over 3.5 eV were 0.8 too high; formation energies were 0.5 eV off for Schottky and Frenkel pairs, nearly all in halides, and a like calculation of neutral oxygen vacancies was 0.8 eV off."}, "notes": ["Charges from +4 to 0 were calculated, in a supercell of 64 atoms whose images lie 9.8 Å apart. There, at one mean-value k-point, away from Γ, VASP relaxed 28 defect structures with PBEsol, and then, with r²SCAN, the best at each charge that the defect held. A relaxation stops, often at its first step in the second functional, once it is predicted to gain under 4 meV more in the first or 8 meV in the second, and that gain is counted. One that runs out of steps may have up to 50 meV left. The size correction (after Kumagai and Oba) uses a static permittivity of 11 to 21 by axis.", "The remaining notes are on the crystal's structure and ground state.", "In a chromate or an alkali metal's vanadate, the gap in r²SCAN can be too wide, as four were by 15 to 23% in our tests."], "caution": "Some of these results are doubtful; see the notes after them.", "structure": {"cell": {"a": 5.132, "b": 8.331, "c": 9.577}, "sites": [["Li", "4a", 0.037, 0.1195, 0.0262], ["V", "4a", 0.0419, 0.4767, 0.1482], ["Te", "4a", 0.037, 0.1845, 0.6466], ["O", "4a", 0.1589, 0.508, 0.3094], ["O", "4a", 0.1647, 0.0238, 0.5312], ["O", "4a", 0.1843, 0.6758, 0.0811], ["O", "4a", 0.2156, 0.1006, 0.8077], ["O", "4a", 0.2124, 0.3244, 0.0897]], "relaxed_in": "r²SCAN", "starting_structure": "a calculated one from the Materials Project"}, "values": {"host_band_gap_eV": 4.02, "stable_charges": [4, 2, 1, 0], "further_charges_may_be_stable": true, "transition_levels": [{"charges": "+4/+2", "above_valence_band_eV": null, "below_conduction_band_eV": null}, {"charges": "+2/+1", "above_valence_band_eV": 1.02, "below_conduction_band_eV": 3.0}, {"charges": "+1/0", "above_valence_band_eV": 2.74, "below_conduction_band_eV": 1.28}], "formation_energy_with_fermi_level_at_valence_band_top_eV": {"+4": null, "+3": -3.94, "+2": -3.21, "+1": -2.19, "0": 0.54}, "formation_energy_with_fermi_level_in_mid_gap_eV": -0.19, "growth_for_these_energies": {"favours_the_defect": "most", "chemical_potentials_from_elements_at_0_K_eV": {"Co": -1.07, "Li": -3.11}, "in_equilibrium_with": ["elemental Te", "solid Co₃O₄ from the Materials Project", "solid LiV₂O₅ from the Materials Project", "solid VO(TeO₃) from the Materials Project"]}, "unpaired_electrons": {"+4": null, "+2": null, "+1": 3, "0": null}, "capture_of_a_carrier": {"charge_before": 0, "captures": "hole", "zero_phonon_line_eV": 2.74, "relaxation_energy_eV": 1.12, "mean_phonon_energy_meV": 59, "huang_rhys_factor": 19.0, "classical_barrier_to_nonradiative_capture_eV": 0.58, "emission_peak_if_radiative_eV": 1.61, "emission_width_at_300_K_eV": 0.67}}, "ground_state": {"method": "r²SCAN", "program": "our DFT code", "energy_above_hull_meV_per_atom": 0, "magnetic_order": "none"}, "notes_on_the_results": {"notes": ["Aligned by the mean electrostatic potential, HSE06's valence-band top lies 0.52 eV below r²SCAN's, and its conduction-band bottom 0.55 eV above r²SCAN's, whose gap is 2.95 eV with the supercell's settings. These values leave out spin–orbit coupling, which hardly changes the ground state's gap. Unless it is said below, a deep level stays put while those edges move, so its depth changes by that edge's shift.", "At a charge of +2, with four unpaired electrons and 78% of the atoms' spin on one Co, it has 5 O at 1.89 to 2.20 Å, where Li had 5 O at 1.94 to 2.29 Å. At a charge of +1, with three unpaired electrons and 89% of the atoms' spin on one Co, it has 5 O at 1.94 to 2.29 Å, where Li had 5 O at 1.94 to 2.29 Å. At a charge of +4, it has 6 O at 1.86 to 1.98 Å, where Li had 5 O at 1.94 to 2.29 Å, and lies 0.5 Å off the site, and one O atom has moved 1.1 Å towards the defect's site. At a charge of 0, with four unpaired electrons and 66% of the atoms' spin on one Co, it has 5 O at 1.93 to 2.37 Å, where Li had 5 O at 1.94 to 2.29 Å.", "At a charge of 0 the defect can capture a hole from the valence-band top, which frees 2.74 eV. The atoms then move, by 4.2 amu^½ Å in mass-weighted distance, and give 1.12 eV to phonons, so the emission peaks at 1.61 eV. Of that relaxation, 0.31 eV is the correction for the cell's size, mostly for the ions' polarisation beyond it. The motion and its forces are only those within the cell. By the forces that set off that motion, the phonons' mean energy is 59 meV, and so the Huang–Rhys factor is 19. That makes the band 0.61 eV wide at half its height in the cold, and 0.67 eV at 300 K. The two states' parabolas cross 0.58 eV up, which is the classical barrier to capture without light. Any error in HSE06's gap passes into these energies. Stiff modes rule the phonons' mean energy, so the Huang–Rhys factor is a lower bound. This isn't the light of a transition within Co's own d or f shells, which wasn't calculated. The hole is taken from its band's edge, though by this method it first traps itself in this crystal, by 0.71 eV, which would lower the zero-phonon line by as much. In our tests in GaN, this method's emission peaks were 0.15 to 0.9 eV too low.", "Where Co has a partly filled d or f shell, its levels are less sure, since r²SCAN misplaces such a shell. The spin isn't settled, since with four unpaired electrons the charge of +4 lies only about 0.06 eV higher than with none; and with no unpaired electrons the charge of +2 lies only about 0.04 eV higher than with four; and with two unpaired electrons the charge of 0 lies only about 0.11 eV higher than with four. No run was made at a negative charge, since the search stops where PBEsol shows no level of the defect's own for more electrons, so such a state isn't ruled out.", "Where this defect's charge is +4 or +3, an atom has left its site, or a carrier lies some way off, so the defect has no clear centre. The size correction's point charge is then put at whichever of several places, among the defect's parts, makes the correction largest. One point charge describes so extended a defect only roughly, so those energies and their levels are less sure.", "O₂ is taken as no richer than at 1000 K and 1 bar, and all else is at 0 K. With the Fermi level near enough to the valence-band top its energy is below zero, so it would form until it had pushed the Fermi level back.", "The size correction reaches 1.6 eV, so the energy at a charge of +4 is less sure. No charge more positive than +4 was calculated, though it may reach one, so a level may be missing, and the formation energy too high. Only the nearest neighbours are listed, so longer bonds may be left out. In such a compound of V, HSE06's gap may be too wide as well as too narrow, and the levels' depths err with it. The edges' error also passes into the formation energies of charged states, and of those with a shallow or localised carrier.", "At one or more charges, the potentials at the distant atoms, on which the correction for the supercell's size is aligned, disagree among themselves. So that correction is unusually uncertain there, and the values that it's likeliest to spoil aren't given.", "The remaining notes are on the crystal's structure and ground state.", "Learned potentials relaxed some other structures of this formula and put them higher, and DFT didn't calculate them, so one may still be lower."]}, "run_times": {"this_property": ["Our DFT code, r²SCAN single point (32 atoms, 24 k-points): 14 s on 4 vCPUs (Intel Xeon).", "Our DFT code, HSE06 single point (32 atoms, 45 k-points): 3.2 min on 16 vCPUs (Intel Xeon).", "Our DFT code, r²SCAN single point with band energies (32 atoms, 54 k-points, bands at 4 k-points): 7 s on 16 vCPUs (AMD EPYC).", "Our DFT code, r²SCAN DFPT Γ-point phonons, permittivity and Born charges with their ground state (32 atoms, 24 k-points, further k-points of its own for the field's response): 2.3 min on 16 vCPUs (Intel Xeon).", "pydefect, finite-size charge corrections, 33 runs: 2 to 4 s each on 4 vCPUs, summing to 90 s.", "Its runs, timed or not, include those on the perfect crystal, and any on an element, but not those behind its hull of competing phases."]}}